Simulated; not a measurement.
{"formula": "NbCo3", "space_group": "P6_3mc", "property": "relaxed structure and ground state", "method": {"name": "PBEsol", "program": "VASP 6.6.1", "in_general": "The crystal is relaxed with density functional theory in VASP, a plane-wave PAW code, using PBEsol, a GGA functional, with spin. DFT starts from a learned potential's guess (PET-MAD or PET-OMat) where that lies near the starting structure, and from the starting structure too where the guess goes far. A few collinear magnetic orders are tried wherever a moment survives, and the relaxation keeps the starting symmetry unless such an order lowers it. All this is at 0 K, for perfectly ordered crystals, without zero-point energy, spin–orbit coupling, a Hubbard U or long-range dispersion forces. VASP gives the energies, forces and stresses, and our own optimiser moves the atoms and the cell, with the stress corrected for the finite cutoff.", "caveats": ["The real crystal is a Laves phase of the MgNi₂ type, with Co on a quarter of the Nb sites. This is an ordered model of it."]}, "values": {"volume_Å3_per_atom": 11.85, "density_g_per_cm3": 9.45, "formation_energy_eV_per_atom": -0.134, "band_gap_eV": 0.0, "magnetic_order": "ferromagnetic", "net_spin_moment_μB_per_formula_unit": 1.81, "largest_atomic_spin_moment_μB": 1.33}, "structure": {"cell": {"a": 4.646, "c": 15.215}, "sites": [["Nb", "2a", 0, 0, 0], ["Nb", "2a", 0, 0, 0.1888], ["Nb", "2b", "1/3", "2/3", 0.2712], ["Co", "2b", "1/3", "2/3", 0.4507], ["Co", "2b", "1/3", "2/3", 0.7247], ["Co", "2b", "1/3", "2/3", 0.973], ["Co", "6c", 0.165, 0.835, 0.8507], ["Co", "6c", 0.4998, 0.5002, 0.5992]], "relaxed_in": "PBEsol", "starting_structure": "a calculated one from the Materials Project", "before_relaxation": {"space_group": "P6_3mc", "cell": {"a": 4.72, "c": 15.472}, "sites": [["Nb", "2a", 0, 0, 0], ["Nb", "2a", 0, 0, 0.19], ["Nb", "2b", "1/3", "2/3", 0.2693], ["Co", "2b", "1/3", "2/3", 0.4484], ["Co", "2b", "1/3", "2/3", 0.7239], ["Co", "2b", "1/3", "2/3", 0.9725], ["Co", "6c", 0.1648, 0.8352, 0.8505], ["Co", "6c", 0.4997, 0.5003, 0.5988]]}}, "notes_on_the_results": {"notes": ["Relaxed NbCo₃: space group P6_3mc, 24 atoms in the primitive cell, 11.85 Å³ per atom, 9.45 g/cm³", "Neighbours: Nb1 has 15 Co at 2.63 to 2.79 Å and 1 Nb at 2.87 Å. Nb2 has 12 Co (6 at 2.69, 3 at 2.74 and 3 at 2.80 Å) and 4 Nb (1 at 2.87 and 3 at 2.96 Å). Nb3 has 13 Co at 2.62 to 2.94 Å and 3 Nb at 2.96 Å. Co1 has 12 Co (3 at 2.63, 3 at 2.70 and 6 at 2.78 Å) and 4 Nb (1 at 2.73 and 3 at 2.79 Å). Co2 has 6 Co (3 at 2.33 and 3 at 2.35 Å) and 6 Nb (3 at 2.74 and 3 at 2.77 Å) [icosahedron]. Co3 has 9 Co (3 at 2.30, 3 at 2.34 and 3 at 2.70 Å) and 3 Nb at 2.71 Å [icosahedron]. Co4 has 8 Co (3 at 2.30, 3 at 2.35 and 2 at 2.78 Å) and 4 Nb (2 at 2.62, 1 at 2.63 and 1 at 2.80 Å) [icosahedron]. Co5 has 7 Co (6 at 2.32 to 2.34 and 1 at 2.63 Å) and 5 Nb (2 at 2.69, 2 at 2.77 and 1 at 2.94 Å) [icosahedron].", "Formation energy: −0.134 eV per atom, from bcc Nb (space group Im-3m) and ferromagnetic hcp Co (space group P6_3/mmc).", "Magnetism: undecided, since the lowest states are too close to rank with confidence. One has opposed spins and no net moment, and the results here are for another, which is ferromagnetic, with a net moment of 1.81 μB per formula unit (μ₀M = 0.444 T). The moments within atomic spheres, whose radii are about 0.4 of each atom's shortest bond and so grow with it, are Nb1 −0.16, Nb2 −0.15, Nb3 −0.18, Co1 1.33, Co2 0.59, Co3 0.85, Co4 0.57, Co5 0.61 μB.", "This is the lowest state found from 36 collinear starts. On the structure relaxed from parallel spins, rougher runs with fewer k-points give the states these energies in meV per Co, by the share of pairs that are opposed: parallel with another filling of the orbitals, −20; half of Co2–Co5 at 2.33 Å, none of Co1–Co5 at 2.63 Å and half of Co4–Co5 at 4.06 Å, −18.4; all of Co2–Co5 at 2.33 Å, none of Co1–Co5 at 2.63 Å and all of Co4–Co5 at 4.06 Å, −16.5; parallel, 0. With each relaxed and with the full k-points, the best other state (none of Co2–Co5 at 2.33 Å, none of Co1–Co5 at 2.63 Å and half of Co4–Co5 at 4.06 Å) lies 1.4 meV per Co higher. The list leaves out further states, from −16.4 up.", "Band gap (PBEsol): none, so it is a metal. The density of states at the Fermi level, averaged over about 0.1 eV, is 1.40 per eV per atom. Its spin polarisation is 48%, in favour of the minority spin."]}, "run_times": {"this_calculation": ["The learned potential PET-OMat, first guess at the structure, which DFT may not use (24 atoms): 7 s on 4 vCPUs (Intel Xeon).", "VASP, PBEsol single point, 47 runs: from 5.3 min (24 atoms, 147 k-points, light settings) to 9.2 h (48 atoms, 144 k-points, spin-polarised) on 32 vCPUs, summing to 36 h.", "The learned potential PET-OMat, finite-difference Hessian to precondition DFT's relaxation, 4 runs: from 8 s (24 atoms) to 14 s (48 atoms) on 4 vCPUs, summing to 44 s.", "VASP, PBEsol relaxation, 5 runs (spin-polarised): from 81 min (24 atoms, 98 k-points, 8 steps) to 7.3 h (48 atoms, 49 k-points, 6 steps) on 32 vCPUs, summing to 18 h.", "VASP, PBEsol single point, unfinished (48 atoms, 162 k-points, spin-polarised): 10 h on 32 vCPUs (AMD EPYC).", "VASP, PBEsol single point with band energies, 2 runs (24 atoms, 324 k-points, bands at 57 k-points, spin-polarised): 59 to 74 min each on 32 vCPUs (AMD EPYC).", "Together these used 2099 vCPU-hours."]}}